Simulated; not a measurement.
{"formula": "AgCu3F7", "space_group": "P-1", "property": "phonon spectrum", "method": {"name": "harmonic phonons by finite displacements in r²SCAN", "program": "The DFT code for the forces and phonopy 4.13 for the interpolation, with our own scripts for the force constants and sums", "known_error": "In our tests of r²SCAN on magnetic insulators, mostly with a U, the highest optical frequency at Γ, without any longitudinal shift, was typically 1% from the measured one and at worst 35% (17 crystals), and the entropy, which lacks the spins' part, up to 22% too low (4)."}, "notes": ["The force constants are from frozen waves at 8 distinct wavevectors, on a superlattice that is at least 10 Å across.", "The LO–TO splitting is from Born charges and ε∞ found by perturbation theory with PBEsol+U, on the crystal as relaxed in PBEsol+U, with a U of 7 eV on Cu, so the longitudinal modes and the highest frequency are less sure than the rest.", "The optical frequencies at Γ are without the shift of the longitudinal modes.", "The sums over the modes are given whether or not the crystal survives to each temperature, and leave out anharmonicity, thermal expansion and the spins' part.", "An instability between the calculated wavevectors could be missed, as could a weak one to a uniform strain.", "The Debye temperature is that of a Debye spectrum with the same mean frequency, and can lie far from the usual one, which rests on the sound waves.", "The dispersion's lines are in the reciprocal axes of the conventional cell, and run from Γ up to the wave that doubles the primitive cell. A point with * is interpolated, which is least sure for the lowest branches, and can make a real mode imaginary. At ζ = 0 the longitudinal modes have their shift for that direction.", "Wavevectors q are in the reciprocal axes of the conventional cell.", "The remaining notes are on the crystal's structure and ground state.", "r²SCAN can choose the wrong magnetic order, or give one to a crystal that really has none."], "caution": "The crystal's structure or ground state is in some doubt; see the notes after the results.", "structure": {"cell": {"a": 5.299, "b": 5.318, "c": 5.569, "alpha": 70.73, "beta": 70.38, "gamma": 82.45}, "sites": [["Ag", "1a", 0, 0, 0], ["Cu", "1e", 0.5, 0.5, 0], ["Cu", "2i", 0.3178, 0.7686, 0.4543], ["F", "1b", 0, 0, 0.5], ["F", "2i", 0.1999, 0.6168, 0.2454], ["F", "2i", 0.3347, 0.3375, 0.7391], ["F", "2i", 0.4353, 0.816, 0.7308]], "relaxed_in": "r²SCAN", "starting_structure": "a calculated one from the Alexandria database"}, "values": {"has_imaginary_modes": false, "highest_frequency_cm-1": 527, "optical_frequencies_at_gamma_cm-1": [57, 64, 86, 98, 107, 114, 123, 147, 171, 171, 174, 195, 206, 207, 211, 222, 234, 242, 301, 324, 343, 357, 398, 405, 424, 439, 445, 453, 476, 485], "highest_longitudinal_frequency_at_gamma_cm-1": 527, "frequencies_at_zone_boundary_cm-1": {"q = (1/2, 1/2, 0)": [31, 47, 57, 72, 81, 84, 107, 112, 121, 124, 143, 149, 188, 194, 199, 213, 217, 233, 238, 254, 268, 301, 301, 340, 371, 397, 409, 420, 431, 446, 461, 468, 504], "q = (0, 1/2, 0)": [34, 50, 65, 78, 87, 93, 96, 102, 114, 138, 151, 151, 158, 200, 201, 208, 211, 218, 246, 249, 269, 303, 311, 329, 338, 396, 400, 435, 453, 454, 465, 477, 500], "q = (1/2, 0, 0)": [39, 58, 58, 62, 79, 91, 97, 97, 114, 131, 151, 154, 174, 184, 190, 210, 212, 220, 229, 235, 248, 292, 349, 355, 372, 394, 411, 425, 431, 442, 456, 486, 496], "q = (1/2, 0, 1/2)": [40, 55, 61, 76, 87, 91, 95, 109, 116, 135, 159, 164, 167, 167, 187, 189, 224, 239, 243, 249, 258, 280, 316, 347, 348, 397, 403, 429, 449, 450, 477, 482, 502], "q = (0, 1/2, 1/2)": [46, 57, 60, 67, 76, 90, 99, 105, 113, 122, 152, 156, 165, 186, 191, 196, 211, 234, 254, 254, 282, 290, 309, 324, 364, 386, 396, 421, 451, 454, 462, 498, 506], "q = (1/2, 1/2, 1/2)": [49, 63, 63, 67, 85, 89, 93, 105, 117, 128, 144, 144, 165, 177, 178, 186, 227, 254, 267, 271, 283, 291, 305, 335, 377, 402, 405, 426, 435, 440, 466, 473, 493], "q = (0, 0, 1/2)": [50, 54, 65, 72, 80, 83, 102, 105, 117, 124, 144, 151, 166, 169, 177, 190, 230, 238, 242, 252, 265, 278, 285, 309, 362, 396, 400, 442, 456, 464, 481, 494, 495]}, "dispersion_cm-1": {"(ζ, 0, 0)": {"ζ = 0": [0, 0, 0, 57, 64, 88, 101, 108, 114, 123, 148, 171, 171, 176, 195, 207, 209, 211, 226, 234, 241, 301, 329, 343, 357, 398, 406, 434, 445, 453, 476, 485, 500], "ζ = 1/4*": [30, 34, 50, 64, 72, 91, 97, 102, 109, 130, 144, 165, 174, 181, 191, 204, 211, 221, 229, 231, 246, 297, 334, 354, 361, 396, 407, 434, 437, 448, 468, 485, 498], "ζ = 1/2": [39, 58, 58, 62, 79, 91, 97, 97, 114, 131, 151, 154, 174, 184, 190, 210, 212, 220, 229, 235, 248, 292, 349, 355, 372, 394, 411, 425, 431, 442, 456, 486, 496]}, "(0, ζ, 0)": {"ζ = 0": [0, 0, 0, 57, 64, 90, 100, 108, 114, 128, 148, 171, 173, 195, 197, 207, 211, 215, 233, 241, 244, 318, 326, 343, 357, 398, 411, 435, 445, 453, 470, 476, 490], "ζ = 1/4*": [29, 33, 56, 68, 70, 91, 96, 101, 115, 129, 151, 159, 179, 186, 203, 204, 209, 227, 236, 248, 249, 315, 320, 334, 346, 395, 407, 439, 447, 455, 462, 481, 495], "ζ = 1/2": [34, 50, 65, 78, 87, 93, 96, 102, 114, 138, 151, 151, 158, 200, 201, 208, 211, 218, 246, 249, 269, 303, 311, 329, 338, 396, 400, 435, 453, 454, 465, 477, 500]}, "(0, 0, ζ)": {"ζ = 0": [0, 0, 0, 59, 64, 91, 99, 111, 114, 137, 161, 171, 174, 179, 195, 207, 209, 211, 223, 241, 253, 301, 326, 343, 357, 398, 406, 425, 445, 453, 476, 481, 509], "ζ = 1/4*": [30, 40, 51, 61, 72, 91, 98, 106, 115, 132, 153, 160, 169, 178, 182, 193, 217, 232, 238, 243, 256, 291, 309, 326, 357, 395, 404, 442, 447, 456, 480, 483, 505], "ζ = 1/2": [50, 54, 65, 72, 80, 83, 102, 105, 117, 124, 144, 151, 166, 169, 177, 190, 230, 238, 242, 252, 265, 278, 285, 309, 362, 396, 400, 442, 456, 464, 481, 494, 495]}}, "density_of_states": {"bin_width_cm-1": 40, "percent_of_modes": [2, 11, 14, 8, 12, 9, 8, 5, 6, 4, 7, 9, 5, 0]}, "mean_frequency_cm-1": 241, "mean_frequency_by_element_cm-1": {"Ag": 88, "Cu": 195, "F": 283}, "debye_temperature_of_the_mean_frequency_K": 463, "widest_gap_cm-1": 6, "branch_groups": [{"branches": 25, "range_cm-1": [0, 377], "kinetic_energy_percent": {"F": 58, "Cu": 30, "Ag": 12}}, {"branches": 8, "range_cm-1": [383, 527], "kinetic_energy_percent": {"F": 80, "Cu": 20}}], "zero_point_energy_meV_per_atom": 44.9, "vibrational_free_energy_meV_per_atom": {"50 K": 44, "100 K": 41, "200 K": 25, "298 K": 1, "600 K": -116, "1000 K": -328}, "vibrational_entropy_J_per_K_mol_atoms": {"50 K": 3.4, "100 K": 9.4, "200 K": 20.2, "298 K": 28.3, "600 K": 44.5, "1000 K": 56.9}, "isochoric_heat_capacity_J_per_K_mol_atoms": {"50 K": 5.8, "100 K": 12.0, "200 K": 18.9, "298 K": 21.7, "600 K": 24.0, "1000 K": 24.6}, "isochoric_specific_heat_at_298_K_J_per_g_K": 0.554, "mean_on_site_force_constant_N_per_m": {"Ag": 67, "Cu": 212, "F": 109}, "rms_displacement_along_one_axis_at_298_K_Å": {"Ag": 0.137, "Cu": 0.117, "F": 0.128}, "rms_displacement_along_one_axis_at_0_K_Å": {"Ag": 0.048, "Cu": 0.048, "F": 0.066}, "rms_displacement_by_axis_at_298_K_Å": {"Ag": {"a": 0.135, "b": 0.149, "c": 0.164}, "Cu": {"a": 0.113, "b": 0.126, "c": 0.103}, "F": {"a": 0.125, "b": 0.127, "c": 0.131}}}, "ground_state": {"method": "r²SCAN", "program": "dft", "energy_above_hull_meV_per_atom": 77, "magnetic_order": "antiferromagnetic"}, "notes_on_the_results": {"notes": ["The zone's boundary is listed only where a wave doubles the cell. The softest mode there has 67% of its kinetic energy on Ag and 23% on Cu. Ag moves furthest.", "The forces are those of its calculated antiferromagnetic order at 0 K.", "The remaining notes are on the crystal's structure and ground state.", "The crystal's relaxation began in space group C2/m with 11 atoms in the primitive cell, and didn't keep that symmetry.", "Without a U, the gap in r²SCAN of a compound with moments on an open d shell can be several times too narrow."]}, "run_times": {"this_property": ["r²SCAN single point, 172 runs (spin-polarised): from 43 s (22 atoms, 240 k-points) to 9.3 min (44 atoms, 120 k-points) on 16 vCPUs, summing to 7.2 h.", "PBEsol+U single point, 4 runs (22 atoms, spin-polarised): from 14 s (24 k-points, light settings) to 24 s (40 k-points) on 4 vCPUs (Intel Xeon), summing to 74 s.", "PBEsol+U search for the lowest filling of the orbitals, 2 runs (22 atoms, 12 k-points, spin-polarised, light settings): 11 to 69 s each on 4 vCPUs (Intel Xeon).", "PBEsol+U relaxation, 3 runs (22 atoms, spin-polarised): from 14 s (40 k-points, 2 steps) to 35 s (144 k-points, 2 steps) on 16 vCPUs (AMD EPYC), summing to 78 s.", "PBEsol+U single point with band energies, 2 runs (22 atoms, 144 k-points, spin-polarised): 33 s (bands at 51 k-points) and 40 s (bands at 101 k-points) on 16 vCPUs.", "PBEsol+U DFPT permittivity and Born charges with their ground state (22 atoms, 100 k-points, further k-points of its own for the field's response, spin-polarised): 2.2 min on 16 vCPUs (AMD EPYC).", "phonopy, phonon spectrum and thermal properties from given force constants (11 atoms): 18 s on 4 vCPUs (Intel Xeon).", "phonopy, phonon density of states from given force constants (11 atoms): 8 s on 4 vCPUs (Intel Xeon).", "phonopy, phonon dispersion from given force constants (11 atoms): 2 s on 4 vCPUs (Intel Xeon).", "Together these used 117 vCPU-hours."]}}